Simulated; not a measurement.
{"formula": "Sr2GaSiP", "space_group": "P2_1/m", "property": "doping limits", "method": {"name": "r²SCAN+rVV10 supercells of the charged native defects, at one k-point, corrected for their size, and set against HSE06's band edges", "program": "VASP 6.6.1, with our DFT code for the band edges and the permittivity, and pydefect 0.10.1 for the correction", "known_error": "Where two crystals' limits differed by 0.75 eV or more, the one with the lower value had reached the higher measured carrier density in 26 of 26 p-type pairs, mostly against three oxides, and 36 of 47 n-type ones, and in wide gaps the limits can be too hopeful by 0.7 eV or more."}, "notes": ["The limits are from vacancies of Sr, Ga, Si and P; interstitial Sr, Ga, Si and P; the antisites P on Si, P on Sr, P on Ga, Si on Sr, Si on Ga, Sr on P, Sr on Si, Ga on Sr, Si on P, Sr on Ga, Ga on P and Ga on Si. Net charges are in brackets, with any spin. With its electrons paired, each is taken at its usual charges, or, if it has none, at growing charges of both signs, up to one that is too great for it, and beyond 4 only as far as its ions' full charges lead. Unpaired electrons are tried where one of those states has a level for them. A listed state needn't be the defect's stable one anywhere in the gap, and at a high charge may include carriers that the host traps beside it. The supercell has 50 atoms, and its images lie 10.9 Å apart. There, at one mean-value k-point, away from Γ, VASP relaxed 151 defect structures with PBEsol, and then, with r²SCAN+rVV10, each defect's best at each charge that it held. A relaxation stops, often at its first step in the second functional, once it is predicted to gain under 4 meV more in the first or 8 meV in the second, and that gain is counted. One that runs out of steps may have up to 50 meV left. The size correction (after Kumagai and Oba) uses a static permittivity of 17 to 26 by axis.", "A limit is the Fermi level at which the first of these native defects costs nothing, and says nothing of whether a dopant dissolves or is shallow."], "caution": "Some of these results are doubtful; see the notes after them.", "structure": {"cell": {"a": 7.446, "b": 4.199, "c": 9.317, "beta": 107.5}, "sites": [["Sr", "2e", 0.1842, 0.25, 0.4029], ["Sr", "2e", 0.231, 0.25, 0.964], ["Ga", "2e", 0.5024, 0.25, 0.7344], ["Si", "2e", 0.68, 0.25, 0.3004], ["P", "2e", 0.823, 0.25, 0.8232]], "relaxed_in": "r²SCAN+rVV10", "starting_structure": "a calculated one from the Alexandria database"}, "values": {"host_band_gap_eV": 0.44, "p_type_limit_above_valence_band_eV": 0.19, "n_type_limit_below_conduction_band_eV": -0.45, "growth_for_these_limits": "the only one that competing phases leave"}, "ground_state": {"method": "r²SCAN+rVV10", "program": "our DFT code", "energy_above_hull_meV_per_atom": 102, "magnetic_order": "none"}, "notes_on_the_results": {"notes": ["Aligned by the mean electrostatic potential, HSE06's valence-band top lies 0.21 eV below r²SCAN+rVV10's, and its conduction-band bottom 0.11 eV above r²SCAN+rVV10's, whose gap is 0.12 eV with the supercell's settings. The chemical potentials are bounded by the crystal's competing phases, calculated in our DFT code with r²SCAN+rVV10 at 0 K. Any lower form of its own formula is ignored. These energies put the crystal 102 meV per atom above its competing phases of other formulas, so it is taken as level with them, which narrows the chemical potentials' range or fixes them. No growth is in equilibrium with so unstable a crystal. Its own atoms' chemical potentials are on average 0.10 eV higher than those that are used, and one element's may be many times that, which could shift a limit either way.", "p-type limit: 0.19 eV, counted from the valence-band top into the gap. With the Fermi level there, Si on Ga (+) costs nothing. This gap is too narrow, beside the method's error, to tell whether p-type doping is hindered. This is with chemical potentials, counted from the elements at 0 K, of −0.93 eV for Sr, −0.53 eV for Ga, −0.24 eV for Si and −1.78 eV for P, in equilibrium with solid Sr₃P₂ from the Materials Project, solid SrGaSi from the Materials Project, solid Sr₂Ga₃Si from OQMD and solid Sr₄SiP₄ from the Materials Project. The limit depends on how stable solid Sr₂Ga₃Si really is, for which only a predicted structure was used.", "In that growth, with the Fermi level at the valence-band top, the formation energies, in the order in which the donors would pin it, are −0.19 eV for Si on Ga (+), −0.09 eV for the P vacancy (+), 0.26 eV for the P vacancy (2+, spin 1/2), 0.19 eV for P on Si (+), 1.14 eV for interstitial Ga (3+), 1.34 eV for the P vacancy (3+), 1.93 eV for interstitial Si (4+), 1.52 eV for the Si vacancy (3+, spin 1/2), 2.08 eV for the Si vacancy (4+), 2.85 eV for Sr on Si (5+, spin 1/2), 1.14 eV for the Si vacancy (2+), 2.01 eV for Sr on P (3+), 4.03 eV for Sr on Si (6+), 2.71 eV for Sr on P (4+, spin 1/2), 3.46 eV for Sr on P (5+), 2.77 eV for Sr on Si (4+), 1.45 eV for interstitial Si (2+), 1.49 eV for interstitial Sr (2+), 1.51 eV for interstitial Ga (2+, spin 1/2), 2.50 eV for Sr on Si (3+, spin 1/2), 3.00 eV for interstitial P (3+), 2.01 eV for P on Ga (2+), 2.38 eV for Sr on Si (2+), 2.51 eV for Si on Sr (2+), 1.32 eV for interstitial Ga (+), 1.33 eV for P on Ga (+, spin 1/2), 2.91 eV for interstitial P (2+, spin 1/2), 1.66 eV for interstitial Si (+, spin 1/2), 1.94 eV for Ga on Sr (+), 2.45 eV for Si on Sr (+, spin 1/2), 2.47 eV for interstitial P (+) and 3.86 eV for P on Sr (+). Where a defect costs more at a greater charge, by these energies it never takes that charge with the Fermi level in the gap. Si on Ga (+) has 1 P at 2.16 Å and 2 Si at 2.36 Å, where Ga had 1 P at 2.28 Å and 2 Si at 2.47 Å.", "n-type limit: −0.45 eV, counted from the conduction-band bottom into the gap, and so inside the band. Only with the Fermi level there would Ga on Si (−) cost nothing. This is in the same growth. The limit depends on how stable solid Sr₂Ga₃Si really is, for which only a predicted structure was used.", "In that growth, with the Fermi level at the conduction-band bottom, the formation energies, in the order in which the acceptors would pin it, are 0.45 eV for Ga on Si (−), 1.49 eV for interstitial Si (2−), 2.46 eV for the Ga vacancy (3−), 0.92 eV for interstitial P (−), 2.07 eV for the Ga vacancy (2−, spin 1/2), 1.06 eV for Si on P (−), 4.09 eV for P on Sr (3−), 2.76 eV for the Sr vacancy (2−), 1.42 eV for interstitial Si (−, spin 1/2), 1.50 eV for Sr on Ga (−), 4.08 eV for P on Sr (2−, spin 1/2), 2.34 eV for Ga on Sr (−), 3.27 eV for the Sr vacancy (−, spin 1/2) and 4.06 eV for P on Sr (−). Where a defect costs more at a greater charge, by these energies it never takes that charge with the Fermi level in the gap. Ga on Si (−) has 2 Ga at 2.50 Å and 4 Sr at 3.34 to 3.43 Å, where Si had 2 Ga at 2.47 Å and 4 Sr at 3.38 to 3.45 Å.", "P on Sr (3+), P on Sr (2+), Si on Sr (4+) and Si on Sr (3+) are left out, since each doesn't hold that charge here, and takes electrons from the valence band or from distant atoms. Sr on P (+), the P vacancy (3−), the P vacancy (−), the P vacancy (2−), the Si vacancy (4−), the Si vacancy (2−), the Si vacancy (3−), the Si vacancy (−), the Ga vacancy (−), interstitial P (3−), interstitial P (2−), interstitial Si (4−), interstitial Si (3−), P on Sr (5−), P on Sr (4−), Si on Sr (2−), Si on Sr (−), Sr on P (−), Sr on Si (2−), Sr on Si (−), Ga on P (2−) and Ga on P (−) are left out, since each doesn't hold that charge here, and gives electrons to the conduction band or to distant atoms. Whether a defect holds a charge was tested only in PBEsol or r²SCAN, so a state that is left out might be held with the Fermi level between r²SCAN's band edge and HSE06's. Both limits lie beyond r²SCAN's own band edges, so such a state could pin the Fermi level sooner. A hole or an electron in a wide orbital that is made of a band's own states is taken to move with that band's edge from r²SCAN to HSE06. The formation energies above include that change, which is 0.42 eV for the P vacancy (3+), 0.21 eV for interstitial P (2+, spin 1/2), 0.11 eV for interstitial Si (+, spin 1/2), 0.42 eV for P on Ga (2+), 0.21 eV for the Sr vacancy (−, spin 1/2), 0.22 eV for the Ga vacancy (3−) and 0.22 eV for the Ga vacancy (2−, spin 1/2).", "The remaining notes are on the crystal's structure and ground state.", "In r²SCAN+rVV10, a gap as narrow as this crystal's is often half the real one, or less."]}, "run_times": {"this_property": ["Our DFT code, r²SCAN single point, 2 runs (10 atoms): 6 s (36 k-points) and 14 s (144 k-points) on 4 vCPUs (AMD EPYC).", "Our DFT code, r²SCAN single point with band energies (10 atoms, 90 k-points, bands at 157 k-points): 9 s on 16 vCPUs (AMD EPYC).", "Our DFT code, r²SCAN single point with band energies, 2 runs (10 atoms): 15 s (90 k-points, bands at 35 k-points) and 36 s (72 k-points, bands at 4 k-points) on 4 vCPUs.", "Our DFT code, HSE06 single point with band energies, 4 runs (10 atoms, 70 k-points): from 1.9 min (bands at 4 k-points) to 9.0 min (bands at 8 k-points) on 16 vCPUs, summing to 18 min.", "Our DFT code, r²SCAN DFPT Γ-point phonons, permittivity and Born charges with their ground state (10 atoms, 144 k-points, further k-points of its own for the field's response): 3.4 min on 16 vCPUs (AMD EPYC).", "pydefect, finite-size charge corrections, 197 runs: 2 to 4 s each on 4 vCPUs, summing to 7.0 min.", "Its runs, timed or not, include those on the perfect crystal, and any on an element, but not those behind its hull of competing phases."]}}